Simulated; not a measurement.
{"formula": "BaAgPuTe3", "space_group": "Cmcm", "property": "Bader charges", "method": {"name": "r²SCAN+rVV10, with Bader's analysis of the density", "program": "our DFT code", "known_error": "In our tests on over 100 crystals, our DFT code's and VASP's mean charges of an element differed by 0.01 e in the median, and by about 0.3 e at most, in perchlorates, where our DFT code's match a calculation with all the electrons."}, "notes": ["Sites are numbered by element in the order of the structure's list, and are given only where an element's atoms differ by 0.05 e or more.", "A Bader charge is not an oxidation state: in a salt it's usually smaller, and in an alloy it also counts how the atoms share the space.", "Our own script averages the atoms' charges, and gives any maximum of the density on a bond between two like atoms of a non-metal or metalloid to those atoms.", "The values leave out spin–orbit coupling.", "These calculations were built for searches that have targets. A number that is said to meet or count for no target, or not to be judged, is one that we don't rely on.", "The remaining notes are on the crystal's structure and ground state.", "A partly filled 5f shell has several states in r²SCAN, and a calculation can end in one that is up to 0.1 eV per atom above the lowest, with another gap and another ranking of the magnetic orders.", "r²SCAN+rVV10 can choose the wrong magnetic order, or give one to a crystal that really has none."], "caution": "The crystal's structure or ground state is in some doubt; see the notes after the results.", "structure": {"cell": {"a": 4.545, "b": 15.076, "c": 11.506}, "sites": [["Ag", "4c", 0, 0.4696, 0.25], ["Ba", "4c", 0, 0.7544, 0.25], ["Pu", "4a", 0, 0, 0], ["Te", "4c", 0, 0.0813, 0.25], ["Te", "8f", 0, 0.3597, 0.0544]], "relaxed_in": "r²SCAN+rVV10", "starting_structure": "a calculated one from the Alexandria database"}, "values": {"mean_charges_e": {"Ag": 0.0, "Ba": 1.42, "Pu": 1.59, "Te": -1.0}, "charges_of_unlike_sites_e": {"Te1": -0.95, "Te2": -1.03}, "mean_basin_volumes_Å3": {"Ag": 22.4, "Ba": 28.6, "Pu": 22.8, "Te": 41.1}}, "ground_state": {"method": "r²SCAN+rVV10", "program": "our DFT code", "energy_above_hull_meV_per_atom": 0, "magnetic_order": "ferromagnetic", "kind_of_order_is_decided_in_this_method": false}, "repeats": [{"of": "Bader's analysis", "report": ["The program critic2 divided VASP's r²SCAN+rVV10 density of our DFT code's structure among the atoms by Bader's method.", "This run departs from the one that found the crystal's state: the energy differs by over 25 meV per atom. So one of the two isn't converged, or they are in different states. Both runs are VASP's, so its figures, which follow, aren't judged. Bader charges, in e, as each element's mean: Ag −0.01, Ba +1.41, Pu +1.56 and Te −0.99. Where an element's atoms differ, their charges by site are: Te1 −0.92 and Te2 −1.02."]}], "notes_on_the_results": {"notes": ["The remaining notes are on the crystal's structure and ground state.", "The ground state's moments on plutonium are the spins alone, without the orbital moments that spin–orbit coupling brings. The real moments on plutonium, and their order, may be quite different, or they may vanish.", "The magnetic order is undecided, since the lowest states are too close to rank with confidence.", "The gap depends on the order: in r²SCAN+rVV10 and on the same k-points, another state, with opposed spins and no net moment, has a gap that is 0.12 eV wider.", "In r²SCAN+rVV10, a gap as narrow as this crystal's is often half the real one, or less."]}, "run_times": {"this_property": ["Our DFT code, r²SCAN+rVV10 single point with Bader charges (12 atoms, 120 k-points, spin-polarised): 2.0 min on 16 vCPUs (Intel Xeon)."]}}